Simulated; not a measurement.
{"formula": "CsCoF3", "space_group": "C2/m", "property": "phonon spectrum", "method": {"name": "harmonic phonons by finite displacements in r²SCAN+U", "program": "The DFT code for the forces and phonopy 4.13 for the dynamical matrices, with our own scripts for the force constants, their interpolation and the sums", "known_error": "In our tests of r²SCAN on magnetic insulators, mostly with a U, the highest optical frequency at Γ, without any longitudinal shift, was typically 1% from the measured one and at worst 35% (17 crystals), and the entropy, which lacks the spins' part, up to 22% too low (4). Those tests had phonopy's usual interpolation, and not this one, which hasn't been tested against measurement. It's least sure for the softest sound waves, which it can make too stiff or too soft, and so for the displacements, above all in layers, chains or molecules."}, "notes": ["The force constants are from frozen waves at 6 distinct wavevectors, on a superlattice that is at least 12 Å across.", "The sums over the modes are given whether or not the crystal survives to each temperature, and leave out anharmonicity, thermal expansion and the spins' part.", "An instability between the calculated wavevectors could be missed, as could a weak one to a uniform strain.", "The Debye temperature is that of a Debye spectrum with the same mean frequency, and can lie far from the usual one, which rests on the sound waves.", "Wavevectors q are in the reciprocal axes of the conventional cell.", "The remaining notes are on the crystal's structure and ground state.", "In our tests on five chlorides and bromides, the gap in r²SCAN with a U was up to 1.5 eV too narrow. We have tested no fluoride, whose gap may be several eV too narrow.", "r²SCAN+U can choose the wrong magnetic order, or give one to a crystal that really has none.", "With a U, an order of the d orbitals can distort a crystal far more than it really does."], "caution": "Some of these results are doubtful; see the notes after them.", "structure": {"cell": {"a": 10.745, "b": 6.199, "c": 8.303, "beta": 115.33}, "sites": [["Cs", "2a", 0, 0, 0], ["Cs", "4i", 0.2129, 0, 0.64], ["Co", "2d", 0, 0.5, 0.5], ["Co", "4i", 0.3774, 0, 0.1335], ["F", "2b", 0, 0.5, 0], ["F", "4e", 0.25, 0.25, 0], ["F", "4i", 0.2964, 0, 0.3203], ["F", "8j", 0.0114, 0.2841, 0.3215]], "relaxed_in": "r²SCAN+U (U = 2.3 eV on Co)", "starting_structure": "a measured one from the Crystallography Open Database"}, "values": {"has_imaginary_modes": false, "highest_frequency_cm-1": 476, "optical_frequencies_at_gamma_cm-1": [64, 65, 66, 67, 73, 74, 78, 102, 102, 106, 106, 126, 137, 156, 156, 158, 161, 188, 196, 202, 205, 206, 216, 231, 233, 235, 238, 246, 247, 252, 253, 312, 319, 320, 350, 358, 373, 375, 378, 423, 424, 470], "frequencies_at_zone_boundary_cm-1": {"q = (0, 0, 1/2)": [38, 38, 44, 45, 59, 66, 67, 77, 77, 99, 99, 109, 110, 114, 123, 135, 137, 139, 151, 184, 185, 189, 194, 195, 212, 218, 224, 231, 235, 237, 246, 256, 275, 277, 302, 305, 363, 367, 368, 375, 381, 393, 418, 440, 476], "q = (1, 0, 1/2)": [51, 51, 52, 60, 62, 71, 71, 78, 80, 90, 101, 108, 109, 129, 133, 146, 147, 151, 152, 163, 183, 189, 195, 200, 222, 223, 230, 235, 236, 247, 253, 257, 263, 289, 314, 320, 322, 343, 358, 378, 398, 409, 418, 434, 460], "q = (1/2, 1/2, 0)": [51, 52, 53, 60, 62, 70, 71, 78, 80, 90, 100, 107, 109, 128, 133, 146, 146, 152, 153, 161, 183, 192, 194, 198, 217, 224, 230, 236, 239, 247, 253, 260, 261, 287, 315, 319, 324, 341, 352, 373, 407, 411, 417, 436, 458], "q = (1, 0, 0)": [52, 58, 59, 60, 60, 70, 71, 80, 83, 92, 94, 110, 111, 125, 132, 136, 144, 147, 148, 174, 176, 188, 196, 204, 211, 211, 230, 237, 243, 247, 248, 270, 276, 284, 304, 323, 341, 343, 367, 374, 377, 417, 417, 433, 457], "q = (1/2, 1/2, 1/2)": [52, 58, 59, 60, 60, 70, 71, 80, 82, 92, 94, 109, 111, 125, 133, 138, 142, 148, 149, 172, 179, 193, 196, 206, 208, 214, 232, 238, 240, 243, 249, 268, 276, 284, 302, 322, 340, 347, 364, 367, 387, 417, 417, 436, 456]}, "dispersion_cm-1": {"(ζ, 0, 0)": {"ζ = 0": [0, 0, 0, 64, 65, 66, 67, 73, 74, 78, 102, 102, 106, 106, 126, 137, 156, 156, 158, 161, 188, 196, 202, 205, 206, 216, 231, 233, 235, 238, 246, 247, 252, 253, 312, 319, 320, 350, 358, 373, 375, 378, 423, 424, 470], "ζ = 1/2*": [36, 36, 57, 60, 63, 66, 71, 75, 75, 84, 100, 105, 108, 115, 128, 142, 144, 148, 163, 173, 178, 190, 201, 202, 207, 214, 232, 236, 238, 244, 245, 261, 266, 269, 313, 322, 326, 352, 362, 372, 378, 401, 422, 423, 468], "ζ = 1": [52, 58, 59, 60, 60, 70, 71, 80, 83, 92, 94, 110, 111, 125, 132, 136, 144, 147, 148, 174, 176, 188, 196, 204, 211, 211, 230, 237, 243, 247, 248, 270, 276, 284, 304, 323, 341, 343, 367, 374, 377, 417, 417, 433, 457]}, "(0, ζ, 0)": {"ζ = 0": [0, 0, 0, 64, 65, 66, 67, 73, 74, 78, 102, 102, 106, 106, 126, 137, 156, 156, 158, 161, 188, 196, 202, 205, 206, 216, 231, 233, 235, 238, 246, 247, 252, 253, 312, 319, 320, 350, 358, 373, 375, 378, 423, 424, 470], "ζ = 1/2*": [46, 53, 57, 60, 68, 70, 73, 75, 79, 84, 103, 104, 112, 127, 135, 146, 147, 152, 155, 157, 175, 196, 200, 202, 212, 219, 231, 235, 237, 253, 253, 255, 276, 280, 311, 321, 322, 340, 354, 379, 395, 417, 419, 432, 456], "ζ = 1": [52, 58, 59, 60, 60, 70, 71, 80, 83, 92, 94, 110, 111, 125, 132, 136, 144, 147, 148, 174, 176, 188, 196, 204, 211, 211, 230, 237, 243, 247, 248, 270, 276, 284, 304, 323, 341, 343, 367, 374, 377, 417, 417, 433, 457]}, "(0, 0, ζ)": {"ζ = 0": [0, 0, 0, 64, 65, 66, 67, 73, 74, 78, 102, 102, 106, 106, 126, 137, 156, 156, 158, 161, 188, 196, 202, 205, 206, 216, 231, 233, 235, 238, 246, 247, 252, 253, 312, 319, 320, 350, 358, 373, 375, 378, 423, 424, 470], "ζ = 1/4*": [21, 21, 44, 57, 58, 62, 69, 76, 76, 94, 100, 101, 107, 107, 119, 142, 144, 146, 171, 176, 180, 186, 193, 198, 217, 218, 228, 233, 236, 239, 242, 249, 265, 266, 311, 313, 343, 356, 363, 371, 377, 386, 420, 429, 475], "ζ = 1/2": [38, 38, 44, 45, 59, 66, 67, 77, 77, 99, 99, 109, 110, 114, 123, 135, 137, 139, 151, 184, 185, 189, 194, 195, 212, 218, 224, 231, 235, 237, 246, 256, 275, 277, 302, 305, 363, 367, 368, 375, 381, 393, 418, 440, 476]}}, "density_of_states": {"bin_width_cm-1": 25, "percent_of_modes": [0, 2, 14, 6, 8, 8, 6, 6, 7, 10, 6, 2, 5, 3, 4, 4, 5, 2, 2, 0]}, "mean_frequency_cm-1": 207, "mean_frequency_by_element_cm-1": {"Cs": 70, "Co": 214, "F": 251}, "debye_temperature_of_the_mean_frequency_K": 398, "widest_gap_cm-1": 13, "branch_groups": [{"branches": 34, "range_cm-1": [0, 289], "kinetic_energy_percent": {"F": 53, "Cs": 26, "Co": 20}}, {"branches": 11, "range_cm-1": [302, 476], "kinetic_energy_percent": {"F": 81, "Co": 19}}], "zero_point_energy_meV_per_atom": 38.6, "vibrational_free_energy_meV_per_atom": {"50 K": 38, "100 K": 34, "200 K": 17, "298 K": -11, "600 K": -136, "1000 K": -361}, "vibrational_entropy_J_per_K_mol_atoms": {"50 K": 3.8, "100 K": 10.6, "200 K": 22.5, "298 K": 31.0, "600 K": 47.5, "1000 K": 60.0}, "isochoric_heat_capacity_J_per_K_mol_atoms": {"50 K": 6.6, "100 K": 13.5, "200 K": 20.2, "298 K": 22.5, "600 K": 24.3, "1000 K": 24.7}, "isochoric_specific_heat_at_298_K_J_per_g_K": 0.452, "mean_on_site_force_constant_N_per_m": {"Cs": 43, "Co": 199, "F": 83}, "rms_displacement_along_one_axis_at_298_K_Å": {"Cs": 0.12, "Co": 0.092, "F": 0.119}, "rms_displacement_along_one_axis_at_0_K_Å": {"Cs": 0.044, "Co": 0.043, "F": 0.067}, "rms_displacement_by_axis_at_298_K_Å": {"Cs": {"a": 0.114, "b": 0.114, "c": 0.128}, "Co": {"a": 0.096, "b": 0.095, "c": 0.088}, "F": {"a": 0.12, "b": 0.119, "c": 0.118}}}, "ground_state": {"method": "r²SCAN+U", "program": "dft", "energy_above_hull_meV_per_atom": 0, "magnetic_order": "antiferromagnetic"}, "notes_on_the_results": {"notes": ["For the interpolation, each force constant is shared among its pair's periodic images, with weights that fall as the seventh power of their distance, and the shares are then adjusted to meet Born and Huang's conditions of rotational invariance and zero stress. That leaves the modes at the superlattice's own wavevectors as they were calculated.", "No Born charges could be had, so the LO–TO splitting is left out near Γ, and the top of each band of modes may be too low. So may the highest frequency, and any gap between the bands may be too wide or not be real.", "The zone's boundary is listed only where a wave doubles the cell. The softest mode there has 51% of its kinetic energy on Cs, 25% on F and 24% on Co, and moves the atoms mostly along b.", "The forces are those of its calculated antiferromagnetic order at 0 K.", "Its d or f orbitals are ordered, and how its modes split depends on which of their states the search found.", "The dispersion's lines are in the reciprocal axes of the conventional cell, and run from Γ up to the wave that doubles the primitive cell. A point with * is interpolated, which is least sure for the lowest branches, and can make a real mode imaginary, or an imaginary one real. Without the LO–TO splitting, its longitudinal modes may be too low at ζ = 0, and any interpolated point is less sure.", "The remaining notes are on the crystal's structure and ground state.", "The crystal's structure is within 0.1 Å of space group R-3m.", "The crystal's relaxation began in space group R-3m with 15 atoms in the primitive cell, and didn't keep that symmetry."]}, "run_times": {"this_property": ["r²SCAN+U single point, 131 runs (spin-polarised): from 25 s (30 atoms, 32 k-points) to 2.1 min (60 atoms, 16 k-points) on 16 vCPUs (AMD EPYC), summing to 2.2 h.", "PBEsol+U single point, 4 runs (30 atoms, 24 k-points, spin-polarised): 31 to 55 s each on 4 vCPUs (AMD EPYC), summing to 2.8 min.", "PBEsol+U search for the lowest filling of the orbitals, 2 runs (30 atoms, 9 k-points, spin-polarised, light settings): 2.2 to 6.4 min each on 4 vCPUs (AMD EPYC).", "PBEsol+U relaxation, 3 runs (30 atoms, spin-polarised): from 43 s to 2.2 min (both of those: 24 k-points, 8 steps) on 16 vCPUs (AMD EPYC), summing to 3.8 min.", "PBEsol+U single point with band energies, 2 runs (30 atoms, 96 k-points, spin-polarised): 63 s (bands at 51 k-points) and 83 s (bands at 102 k-points) on 16 vCPUs (AMD EPYC).", "PBEsol+U DFPT permittivity and Born charges with their ground state (30 atoms, 24 k-points, spin-polarised): 13 min on 16 vCPUs (AMD EPYC).", "phonopy, phonon spectrum and thermal properties from given force constants (15 atoms): 2 s on 4 vCPUs (AMD EPYC).", "phonopy, phonon spectrum and thermal properties from given force constants (15 atoms): 6 s on 1 vCPU (Intel Xeon).", "phonopy, phonon density of states from given force constants (15 atoms): 2 s on 1 vCPU (Intel Xeon).", "phonopy, phonon dispersion from given force constants (15 atoms): 1 s on 1 vCPU (Intel Xeon).", "Together these used 42 vCPU-hours."]}}